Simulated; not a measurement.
{"formula": "Fe4NiPd3", "space_group": "C2/m", "property": "orbital make-up of the electronic states", "method": {"name": "r²SCAN, with Löwdin's projections of the states", "program": "our DFT code", "known_error": "In our tests on 61 crystals, our DFT code and VASP agreed within 0.05 eV on a centre and 1 point on a share nine times in ten, but another choice of orbitals often changes a share by 10 to 60% of itself, and typically moves a centre by 0.1 eV, or by 0.3 for an early metal's d and 0.7 for a metal's p."}, "notes": ["Our DFT code projects the states on free atoms' orbitals, made orthogonal by Löwdin's method, and our own script averages over energy, so counts and shares are approximate.", "A shell's centre is the mean energy of the middle 80% of its filled states, over all its element's atoms, and its marks are the means around their 10% and 90% points. Its count includes its share of the bonds, so a formally empty shell has one too.", "Energies are from the Fermi level, and states are counted down to −12 eV. A shell may have gaps between its marks, so its centre is a mean and needn't be a level. Weight in a distant band can pull a mark far out, and the centre too.", "Densities of states are of both spins, and are converged to about 5%, except beside narrow peaks and in dips. Those at the Fermi level are averaged over about 0.1 eV, so beside a steep edge they take in its tail.", "The rest of the states lies in shells that aren't named, such as most elements' outer s, or in no orbital, as between the atoms. Most metals' empty p shells aren't projected on, so their neighbours' counts and shares take in part of that weight.", "The remaining notes are on the crystal's structure and ground state.", "r²SCAN puts the magnetic metals Cr, Fe and Co too low in energy beside many of their compounds, so one that has been made can seem unstable, most of all where that element is among its competing phases.", "r²SCAN can give a metal moments that are too large, or that the real one lacks, and can choose the wrong order."], "structure": {"cell": {"a": 17.353, "b": 2.747, "c": 4.421, "beta": 94.98}, "sites": [["Fe", "4i", 0.2425, 0, 0.2457], ["Fe", "4i", 0.3792, 0, 0.8097], ["Ni", "2a", 0, 0, 0], ["Pd", "2d", 0, 0.5, 0.5], ["Pd", "4i", 0.1324, 0, 0.7005]], "relaxed_in": "r²SCAN", "starting_structure": "a calculated one from the Alexandria database"}, "values": {"filled_shells": {"Fe 3d": {"electrons_per_atom": 6.6, "centre_eV": -3.15, "lower_mark_eV": -5.2, "upper_mark_eV": -1.0}, "Ni 3d": {"electrons_per_atom": 8.8, "centre_eV": -2.04, "lower_mark_eV": -4.0, "upper_mark_eV": -0.8}, "Pd 4d": {"electrons_per_atom": 9.3, "centre_eV": -3.55, "lower_mark_eV": -5.5, "upper_mark_eV": -1.4}}, "states_at_the_fermi_level_per_eV_per_atom": 0.67, "mean_states_per_eV_per_atom_in_ranges_from_the_fermi_level": {"−1.5 to 0 eV": 1.0, "−0.3 to 0 eV": 0.66, "0 to 0.3 eV": 0.71, "0 to 1.5 eV": 0.83}, "shares_at_the_fermi_level_percent": {"Fe 3d": 41, "Pd 4d": 22, "Ni 3d": 18, "the rest": 19}, "states_at_the_fermi_level_per_eV_per_atom_of_its_element": {"Fe 3d": 0.55, "Ni 3d": 0.95, "Pd 4d": 0.39}}, "ground_state": {"method": "r²SCAN", "program": "our DFT code", "energy_above_hull_meV_per_atom": 80, "magnetic_order": "ferromagnetic"}, "notes_on_the_results": {"notes": ["Within 1.5 eV of the Fermi level the density of states, per eV and atom and averaged over about 0.1 eV, is highest (2.05) at the lower end of that range. Within 1.5 eV of the Fermi level it is lowest (0.65) at −0.10 eV."]}, "run_times": {"this_property": ["Our DFT code, r²SCAN single point with density of states (8 atoms, 1,352 k-points, 8,640-point k-mesh for the density of states, spin-polarised): 4.5 min on 16 vCPUs (AMD EPYC)."]}}